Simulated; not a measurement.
{"formula": "Li4Ga", "space_group": "R-3m", "property": "optical response and colour of a metal", "method": {"name": "r²SCAN", "program": "dft", "known_error": "In our tests on 21 metals, its reflectance near 633 nm missed the measured one by 4 percentage points in the median, but by 19 to 28 in copper, TiN and AuAl₂, and in an earlier test by 38 in VN."}, "notes": ["The spectrum is that of independent particles, without local fields or spin–orbit coupling. The free electrons' damping isn't calculated, but taken as 0.1 eV. The transitions between bands are smeared by 0.1 eV, and their lifetimes, which would smooth peaks and dips, are left out.", "A reflectance is a flat surface's at normal incidence, and the colour is that of its mirror reflection in daylight. They and ε are means over polarisations. The film is free-standing and has that mean ε, and the sunlight is AM1.5G. The sphere is far smaller than the wavelength, and a value for a range is a mean over photon energy. The dip is the lowest clear local minimum from 390 to 750 nm, and its place is only rough.", "The lowest plasmon is taken as the first energy at which ε₁ rises through zero with an ε₂ under 2, or under 5 if that zero is sharp. The strongest peak of energy loss can lie far higher. Over 8 eV ε₁ often grazes zero, so the plasmon can be many eV wide, and another zero could have counted. Its energy hasn't been tested against measurement."], "structure": {"cell": {"a": 4.54, "c": 13.841}, "sites": [["Li", "6c", 0, 0, 0.2005], ["Li", "6c", 0, 0, 0.391], ["Ga", "3a", 0, 0, 0]], "relaxed_in": "r²SCAN", "starting_structure": "a calculated one from the Alexandria database"}, "values": {"unscreened_plasma_energy_of_free_electrons_eV": 4.92, "least_unscreened_plasma_energy_over_polarisations_eV": 3.37, "polarisation_of_plasmon_and_onset": "across c", "lowest_plasmon_eV": 10.83, "interband_onset_eV": null, "reflectance_percent": {"450 nm": 37, "550 nm": 73, "633 nm": 81, "650 nm": 82}, "permittivity_at_633_nm": {"ε1": -12, "ε2": 5.8}, "dip_in_reflectance": {"wavelength_nm": 460, "reflectance_percent": 36}, "interband_ε2": {"0.5 eV": 26, "0.75 eV": 42, "1 eV": 49, "1.25 eV": 29, "1.5 eV": 14, "2 eV": 5.1, "3 eV": 6.8, "5 eV": 2.9}, "plasmonic_quality_−ε1/ε2_at_633_nm": 2.1, "colour_CIELAB": {"L*": 88, "a*": -4, "b*": 32, "C*": 32}, "sunlight_absorbed_by_an_opaque_piece_percent": 29, "daylight_through_a_10_nm_film_percent": 56, "width_of_hyperbolic_range_eV": 0.0, "absorption_of_a_small_sphere_in_water_um2_per_um3": {"400 to 700 nm": 40, "700 to 1350 nm": 3.1}, "mean_interband_ε2_from_800_to_2500_nm": 34}, "ground_state": {"method": "r²SCAN", "program": "dft", "energy_above_hull_meV_per_atom": 4, "magnetic_order": "none"}, "notes_on_the_results": {"notes": ["The free electrons' plasma energy is 4.92 eV (5.5 across c and 3.4 along c). The plasmon is given for light polarised across c, where the crystal conducts best. That polarisation's ε₁ first rises through zero at 3.15 eV, but with an ε₂ of 5.1 that is too damped to count as a plasmon. The lowest zero that is sharp, or has little loss, is the plasmon at 10.83 eV.", "Up to 8 eV, the mean ε₂ of the transitions between bands has local peaks of 48 at 1.0 eV and 9.0 at 3.6 eV. For light polarised across c, the ε₂ of the transitions between bands is already over 1 at 0.3 eV, the lowest energy that is looked at, so no onset is given. A clear window, in which it stays under 1 just above the plasmon, is looked for only where the plasmon lies under 5 eV.", "At 633 nm, depending on the polarisation, it reflects 83% across c and 77% along c, a contrast of 7 points by the unrounded values.", "Between 0.5 and 5 eV, a small sphere of it in water absorbs with its most prominent peak at 2.48 eV, where its cross-section for each volume is 89 μm² per μm³ and ε is −3.6 + 2.6i for the polarisation that absorbs most. By 5 eV that cross-section has risen further, to 174. The sphere's plasmon needs ε₁ near −3.5 and a small ε₂.", "From 0.49 eV to 1.07 eV, ε₁ is negative for one polarisation and positive for another, and that is the widest of several such stretches. But to count as hyperbolic it has to be larger in size than ε₂ in both, and no such range is 0.05 eV wide. Within that stretch it comes nearest at 0.63 eV, where ε is −49 + 37i across c and 31 + 39i along c.", "The remaining notes are on the crystal's structure and ground state.", "The crystal's relaxation began in space group C2/m with 5 atoms in the primitive cell, and ended within 0.03 Å of the higher symmetry of space group R-3m."]}, "run_times": {"this_property": ["r²SCAN single point with independent-particle optics (5 atoms, 800 k-points, 40 bands, k·p interpolation between the k-points): 24 s on 4 vCPUs (AMD EPYC)."]}}